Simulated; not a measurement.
{"conductor": "Mo (bcc)", "boundary": "Σ3 (110) twist boundary", "disorientation_deg": 60.0, "guest": "Sn", "series": ["The resistance that guests add to the Σ3 (110) twist boundary of Mo (bcc)", "The resistance that Sn adds to conductors' grain boundaries"], "method": "Landauer transmission at zero bias between two semi-infinite perfect crystals, from plane-wave PAW DFT in our DFT code, in r²SCAN, PBEsol and LAK (the meta-GGA of Lebeda, Aschebrock and Kümmel), all on one structure. The junction's potential comes from a slab of 69 atoms, with about 15 Å or more of each crystal, k-points that span 38 Å or more, a Gaussian smearing of 0.1 eV and no search for lower electronic states. Each crystal's potential comes from a bulk run of its own. The plane waves fade out smoothly around 450 eV in r²SCAN, 300 eV in PBEsol and 570 eV in LAK. The conductance per area, G, is averaged over the electrons' energies at 300 K, with the atoms at rest, and is summed over 1,554 inequivalent k-points in r²SCAN, which the program refined. With G₁ and G₂ the perfect crystals' ballistic conductances, the specific resistance is 1/G − (1/G₁ + 1/G₂)/2, a formula that takes the arriving electrons' directions to be randomised. 1 fΩ m² is 10⁻¹⁵ Ω m². Those sizes and methods are of the cell with 4.75 guests per nm². The clean boundary has the same cutoffs, in its own repeat.", "structure_found_by": "The clean boundary is flat, ordered and at 0 K. 2,604 trials on interatomic potentials, ranked by the learned potential PET-MAD, proposed its forms. r²SCAN relaxed the best in a periodic bicrystal, whose boundaries are about 15 Å apart, and this is the lowest that ended soundly, or the simplest that ties with it. It was then set between two perfect crystals at r²SCAN's lattice, which were held at the offset of that bicrystal's grains, and r²SCAN relaxed the 20 Å between them again, in a slab with about 7 Å or more of each. At 1.19 guests per nm², a learned potential proposed the guest's sites, r²SCAN relaxed 7 of them, and the lowest sound one was taken. Each denser cell starts from that site in a smaller repeat, with no new search, so it needn't be the lowest form at its coverage, and whether it would form wasn't calculated. Every cell was relaxed as a bicrystal with guests at one of its two boundaries, whose grains could part and slide, and then between perfect crystals as the clean one was. The guests are an ordered array, and not a random one. The dilute guest had no moment over 0.1 μB, so no cell has spin.", "tests": "On 15 ordered grain boundaries in 11 conductors, 25 Å of each crystal in the slab changed the resistance by at most 0.5%. Relaxing a region about 10 Å thicker around each of those boundaries changed its resistance by at most 2%. As a second code, SIESTA with TBtrans repeated 200 of our smaller ordered boundaries in PBEsol, on the same structures and by the same formula. Of those, 95 had a guest, and 183 were drawn at random. It gave no result on 2 more. Our DFT code's whole resistance differed from SIESTA's by a median 1.3%, and by at most 20%. In seven null tests, in which the guest was the host's own atom in a shaken supercell, the resistance came within 1.5% of the clean boundary's, and our margin for a real change is twice that. Without the refined run, what the guests add in the main method moved by a median 0.2% of the clean boundary's resistance, and by at most 3%, in 51 cells of 19 cases. A null test at copper's coherent twin was then 3.6% off, so without that run the margin is 7% at a boundary that reflects under a tenth.", "lab_check": "We found no usable measurement of what a known amount of an impurity adds to a boundary's resistance. On elemental metals' clean boundaries this method missed its lab check, as in earlier studies, since real polycrystals resisted up to several times as much.", "the_dilute_site": {"about": "In r²SCAN, PBEsol and RPBE, on r²SCAN's structures, scaled to each method's lattice, at a fixed length and at 0 K. A negative energy favours the boundary over the guest's lowest site in the bulk. In 20 tests, twice the area moved such an energy by about 0.04 eV on average (3 to 6% of the mean size), and by 0.2 eV at most. The lab check above isn't of these energies.", "sort": "in place of Mo", "distance_from_the_boundary's_plane_A": 1.18, "segregation_energy_eV": {"r²SCAN": -0.14, "PBEsol": -0.12, "RPBE": -0.13}}, "by_coverage": [{"guests_per_nm2": 1.19, "guests'_spacing_along_their_rows_and_between_those_A": [9.5, 8.9], "doubts": ["Some of these results are doubtful; see the notes after them."], "results": {"r²SCAN": {"specific_resistance_fOhm_m2": 0.927, "conductance_per_fOhm_m2": 0.5583, "perfect_crystal's_ballistic_conductance_per_fOhm_m2": 1.16, "percent_of_channels_reflected": 51.7, "percent_that_must_reflect_for_want_of_a_channel_at_the_same_wavevector_of_this_cell": 7.0, "program's_estimate_of_the_k_sum's_error_in_the_conductance_percent": 0.7}, "PBEsol": {"specific_resistance_fOhm_m2": 0.887, "conductance_per_fOhm_m2": 0.5805, "perfect_crystal's_ballistic_conductance_per_fOhm_m2": 1.2, "percent_of_channels_reflected": 51.5, "percent_that_must_reflect_for_want_of_a_channel_at_the_same_wavevector_of_this_cell": 6.0, "program's_estimate_of_the_k_sum's_error_in_the_conductance_percent": 0.7}, "LAK": {"specific_resistance_fOhm_m2": 0.979, "conductance_per_fOhm_m2": 0.5325, "perfect_crystal's_ballistic_conductance_per_fOhm_m2": 1.11, "percent_of_channels_reflected": 52.1, "percent_that_must_reflect_for_want_of_a_channel_at_the_same_wavevector_of_this_cell": 7.0, "program's_estimate_of_the_k_sum's_error_in_the_conductance_percent": 0.8}}, "clean_boundary's_specific_resistance_fOhm_m2": {"r²SCAN": 0.76, "PBEsol": 0.741, "LAK": 0.792}, "added_resistance_fOhm_m2": {"r²SCAN": 0.167, "PBEsol": 0.146, "LAK": 0.187}, "added_as_percent_of_the_clean": {"r²SCAN": 22, "PBEsol": 20, "LAK": 24}, "agreement": "All 3 methods with a value have it raise the resistance, by 20% to 24%.", "in_r²SCAN": {"guest's_neighbours_within_1.25_times_its_shortest_bonds_A": {"Mo": [2.75, 2.77, 2.79, 2.79, 2.82, 2.82, 2.85, 2.91, 3.02, 3.1, 3.1, 3.17, 3.18]}, "widening_over_the_clean_boundary_A": 0.03, "grains'_slide_from_the_start_A": 0.18, "largest_change_in_a_distance_under_3.5_A_from_the_start_A": 0.09, "guest's_Bader_charge_e": -0.23}, "notes_on_the_results": {"doubts": ["In r²SCAN and PBEsol and LAK this cell or the clean one lacks the second, refined self-consistent run, so their difference is less sure."]}}, {"guests_per_nm2": 2.37, "guests'_spacing_along_their_rows_and_between_those_A": [5.5, 7.7], "doubts": ["Some of these results are doubtful; see the notes after them."], "results": {"r²SCAN": {"specific_resistance_fOhm_m2": 1.02, "conductance_per_fOhm_m2": 0.5297, "perfect_crystal's_ballistic_conductance_per_fOhm_m2": 1.16, "percent_of_channels_reflected": 54.2, "percent_that_must_reflect_for_want_of_a_channel_at_the_same_wavevector_of_this_cell": 8.0, "program's_estimate_of_the_k_sum's_error_in_the_conductance_percent": 0.7}, "PBEsol": {"specific_resistance_fOhm_m2": 0.977, "conductance_per_fOhm_m2": 0.5519, "perfect_crystal's_ballistic_conductance_per_fOhm_m2": 1.2, "percent_of_channels_reflected": 53.9, "percent_that_must_reflect_for_want_of_a_channel_at_the_same_wavevector_of_this_cell": 8.0, "program's_estimate_of_the_k_sum's_error_in_the_conductance_percent": 0.7}, "LAK": {"specific_resistance_fOhm_m2": 1.09, "conductance_per_fOhm_m2": 0.5035, "perfect_crystal's_ballistic_conductance_per_fOhm_m2": 1.11, "percent_of_channels_reflected": 54.7, "percent_that_must_reflect_for_want_of_a_channel_at_the_same_wavevector_of_this_cell": 9.0, "program's_estimate_of_the_k_sum's_error_in_the_conductance_percent": 0.7}}, "clean_boundary's_specific_resistance_fOhm_m2": {"r²SCAN": 0.76, "PBEsol": 0.741, "LAK": 0.792}, "added_resistance_fOhm_m2": {"r²SCAN": 0.263, "PBEsol": 0.236, "LAK": 0.295}, "added_as_percent_of_the_clean": {"r²SCAN": 35, "PBEsol": 32, "LAK": 37}, "agreement": "All 3 methods with a value have it raise the resistance, by 32% to 37%.", "in_r²SCAN": {"guest's_neighbours_within_1.25_times_its_shortest_bonds_A": {"Mo": [2.72, 2.74, 2.76, 2.77, 2.81, 2.83, 2.86, 2.92, 3.02, 3.08, 3.1, 3.16, 3.2]}, "widening_over_the_clean_boundary_A": 0.07, "grains'_slide_from_the_start_A": 0.21, "largest_change_in_a_distance_under_3.5_A_from_the_start_A": 0.13, "guest's_Bader_charge_e": -0.26}, "notes_on_the_results": {"doubts": ["In r²SCAN and PBEsol and LAK this cell or the clean one lacks the second, refined self-consistent run, so their difference is less sure."]}}, {"guests_per_nm2": 4.75, "guests'_spacing_along_their_rows_and_between_those_A": [2.7, 7.7], "doubts": ["Some of these results are doubtful; see the notes after them."], "results": {"r²SCAN": {"specific_resistance_fOhm_m2": 1.42, "conductance_per_fOhm_m2": 0.438, "perfect_crystal's_ballistic_conductance_per_fOhm_m2": 1.16, "percent_of_channels_reflected": 62.2, "percent_that_must_reflect_for_want_of_a_channel_at_the_same_wavevector_of_this_cell": 11.0, "program's_estimate_of_the_k_sum's_error_in_the_conductance_percent": 0.7}, "PBEsol": {"specific_resistance_fOhm_m2": 1.34, "conductance_per_fOhm_m2": 0.4603, "perfect_crystal's_ballistic_conductance_per_fOhm_m2": 1.2, "percent_of_channels_reflected": 61.6, "percent_that_must_reflect_for_want_of_a_channel_at_the_same_wavevector_of_this_cell": 11.0, "program's_estimate_of_the_k_sum's_error_in_the_conductance_percent": 0.7}, "LAK": {"specific_resistance_fOhm_m2": 1.52, "conductance_per_fOhm_m2": 0.4129, "perfect_crystal's_ballistic_conductance_per_fOhm_m2": 1.11, "percent_of_channels_reflected": 62.8, "percent_that_must_reflect_for_want_of_a_channel_at_the_same_wavevector_of_this_cell": 11.0, "program's_estimate_of_the_k_sum's_error_in_the_conductance_percent": 0.7}}, "clean_boundary's_specific_resistance_fOhm_m2": {"r²SCAN": 0.76, "PBEsol": 0.741, "LAK": 0.792}, "added_resistance_fOhm_m2": {"r²SCAN": 0.659, "PBEsol": 0.597, "LAK": 0.73}, "added_as_percent_of_the_clean": {"r²SCAN": 87, "PBEsol": 81, "LAK": 92}, "agreement": "All 3 methods with a value have it raise the resistance, by 81% to 92%.", "in_r²SCAN": {"guest's_neighbours_within_1.25_times_its_shortest_bonds_A": {"Sn": [2.73, 2.73], "Mo": [2.77, 2.77, 2.8, 2.84, 2.86, 2.88, 3.13, 3.15, 3.17, 3.23, 3.27]}, "widening_over_the_clean_boundary_A": 0.12, "grains'_slide_from_the_start_A": 0.05, "largest_change_in_a_distance_under_3.5_A_from_the_start_A": 0.09, "guest's_Bader_charge_e": -0.21}, "notes_on_the_results": {"doubts": ["In r²SCAN and PBEsol and LAK this cell or the clean one lacks the second, refined self-consistent run, so their difference is less sure."]}}], "the_boundary": {"about": "In r²SCAN, for the clean boundary in the periodic bicrystal. A bond joins atoms within 3.8 Å. An atom is disturbed if its neighbours lie, as a root mean square, over a tenth of the shortest bond from their places in either grain.", "lattice_constants_A": [3.151, 3.151, 3.151], "energy_J_m2": 0.673, "excess_volume_A3_per_A2": 0.07, "repeat's_area_A2": 21.1, "the_boundary's_plane_is": "no mirror or glide plane", "disturbed_atoms_per_nm2": 28.5, "net_bonds_missing_per_nm2": 0.0, "shortest_distances_A": {"bicrystal": {"Mo–Mo": 2.7}, "bulk": {"Mo–Mo": 2.73}}}, "structure_at_4.75_guests_per_nm2": {"guest's_place_among_the_atoms_between_counted_from_0": 16, "repeat_in_the_plane_A": [[7.7178, 0.0, 0.0], [0.0, 2.7287, 0.0]], "lower_crystal": {"fills_the_heights_below_A": 3.39, "vectors_A": [[0.0, -2.7287, 0.0], [2.5726, 0.9096, 0.0], [-1.2863, 0.9096, 2.2279]], "atoms_A": [["Mo", 5.14, 0.469, 6.732]]}, "atoms_between_A": [["Mo", 6.428, 2.286, 4.506], ["Mo", 1.283, 0.468, 4.505], ["Mo", 3.855, 1.375, 4.507], ["Mo", -0.006, 1.378, 6.729], ["Mo", 5.138, 0.466, 6.73], ["Mo", 2.569, 2.286, 6.733], ["Mo", 6.426, 2.285, 8.956], ["Mo", 1.283, 0.459, 8.959], ["Mo", 3.856, 1.379, 8.968], ["Mo", -0.007, 1.378, 11.169], ["Mo", 2.569, 2.279, 11.175], ["Mo", 5.136, 0.467, 11.194], ["Mo", 1.259, 0.442, 13.358], ["Mo", 6.454, 2.297, 13.386], ["Mo", 3.901, 1.351, 13.44], ["Mo", 7.682, 1.34, 15.747], ["Sn", 2.604, 0.287, 15.774], ["Mo", 5.234, 2.161, 15.812], ["Mo", 6.465, 0.376, 18.067], ["Mo", 1.275, 2.182, 18.091], ["Mo", 3.913, 1.311, 18.099], ["Mo", 5.173, 2.195, 20.286], ["Mo", 0.018, 1.282, 20.289], ["Mo", 2.595, 0.379, 20.308], ["Mo", 1.307, 2.197, 22.522], ["Mo", 3.881, 1.28, 22.516], ["Mo", 6.453, 0.374, 22.526]], "upper_crystal": {"fills_the_heights_above_A": 23.639, "vectors_A": [[2.5726, -0.9096, 0.0], [0.0, 2.7287, 0.0], [-1.2863, -0.9096, 2.2279]], "atoms_A": [["Mo", 2.593, 0.372, 20.297]]}}, "run_times": ["r²SCAN relaxation between two leads, in our DFT code, 2 runs (45 atoms): 91 to 202 s each on 16 vCPUs (AMD EPYC, Intel Xeon 6975P-C).", "r²SCAN relaxation of a bicrystal and its third vector, in our DFT code, 2 runs (78 to 156 atoms): 14 to 30 s each on one H100.", "r²SCAN relaxation of a bicrystal and its third vector, in our DFT code, 2 runs (78 to 156 atoms): 87 to 231 s each on 32 vCPUs (AMD EPYC 9755).", "r²SCAN relaxation between two leads, in our DFT code, 2 runs (90 to 180 atoms): 189 to 761 s each on 32 vCPUs (AMD EPYC, AMD EPYC 9755).", "r²SCAN transmission in our DFT code, 2 runs (138 to 276 atoms): 168 to 559 s each on one H100.", "PBEsol transmission in our DFT code, 2 runs (138 to 276 atoms): 184 to 505 s each on one H100.", "LAK transmission in our DFT code, 2 runs (138 to 276 atoms): 261 to 796 s each on one H100.", "r²SCAN transmission in our DFT code, 2 runs (69 atoms): 2,151 to 2,559 s each on 16 vCPUs (Intel Xeon 6975P-C).", "PBEsol transmission in our DFT code, 2 runs (69 atoms): 1,684 to 2,488 s each on 16 vCPUs (AMD EPYC 9755, Intel Xeon).", "LAK transmission in our DFT code, 2 runs (69 atoms): 2,760 to 3,972 s each on 16 vCPUs (AMD EPYC 9755).", "r²SCAN relaxation of a bicrystal and its third vector, in our DFT code, 2 runs (39 atoms): 41 to 329 s each on 16 vCPUs (Intel Xeon)."]}